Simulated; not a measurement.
{"formula": "La2RhBi4", "space_group": "P-4m2", "property": "surface energy and work function", "of": {"face": "(1 0 1)", "terminations": ["Bi, with RhBi at 0.57 Å beneath it as cut", "Bi, with Bi at 0.57 Å and La at 1.53 Å beneath it as cut"]}, "method": {"name": "r²SCAN+rVV10 on a slab", "program": "dft", "known_error": "In our r²SCAN tests, work functions were 0.2 eV too low on average and up to 0.7 (37 faces of 16 crystals), and five elements' mean surface energies within 21% of measurement; compounds' are untested."}, "notes": ["The surface stress is rough: in our test on one face of a metal, it went from 0.8 to 1.9 N/m with the mesh and the thickness.", "The cut breaks 11.9 La–Bi (3.40 to 3.53 Å), 4.0 Bi–Bi (3.27 Å), 2.0 La–Rh (3.23 Å) and 2.0 Rh–Bi (2.67 Å) bonds per nm², for the two new faces together.", "The slab's two sides differ, so its energy and stress are their means, and any pair of numbers is in the order of the terminations.", "The slab is bare and stoichiometric. A learned potential (PET-OMat) chose its cut and starting positions, from which r²SCAN+rVV10 relaxed it, with its middle held. A reconstruction may have been missed, and no other thickness was tried.", "The values leave out spin–orbit coupling."], "structure": {"cell": {"a": 4.63, "c": 9.824}, "sites": [["La", "2g", 0, 0.5, 0.2291], ["Rh", "1a", 0, 0, 0], ["Bi", "1c", 0.5, 0.5, 0.5], ["Bi", "1d", 0, 0, 0.5], ["Bi", "2g", 0, 0.5, 0.8638]], "relaxed_in": "r²SCAN+rVV10", "starting_structure": "a calculated one, made by putting other elements into a structure from the Materials Project or the Crystallography Open Database and relaxing it with the learned potential PET-OMat", "slab": {"atoms": 28, "thickness_A": 16.8, "surface_cell": {"a": 4.63, "b": 10.86, "gamma": 90.0}}}, "values": {"mean_surface_energy_J_per_m2": 0.86, "work_function_eV": [4.39, 4.44], "mean_tensile_surface_stress_averaged_over_directions_N_per_m": 1.1, "outer_atoms_move_out_from_slab_middle_A": [{"Bi": 0.24}, {"Bi": 0.06}]}, "ground_state": {"method": "r²SCAN+rVV10", "program": "dft", "energy_above_hull_meV_per_atom": 80, "magnetic_order": "none"}, "notes_on_the_results": {"notes": ["Another cut of this face gives 0.89 J/m², as the mean of its two sides."]}, "run_times": {"this_property": ["The learned potential PET-OMat, first guess at the structure, which DFT may not use (7 atoms): 12 s on 4 vCPUs (AMD EPYC).", "The learned potential PET-OMat, screening and relaxations of candidate slabs, 3 runs (at most 112 atoms): from 66 s (1 face) to 5.1 min (12 faces) on 16 vCPUs, summing to 7.3 min.", "r²SCAN+rVV10 relaxation in a fixed cell, 6 runs (cell with vacuum): from 22 s (14 atoms, 64 k-points, 5 steps) to 9.7 min (56 atoms, 16 k-points, 7 steps) on 16 vCPUs, summing to 22 min.", "r²SCAN+rVV10 single point, 12 runs: from 8 s (7 atoms, 1,008 k-points) to 3.0 min (28 atoms, 81 k-points, cell with vacuum) on 16 vCPUs, summing to 14 min.", "Together these used 12 vCPU-hours.", "These runs were for 6 cuts of its faces together."]}}